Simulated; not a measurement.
{"formula": "Rb4CaCl6", "space_group": "R-3c", "property": "orbital make-up of the electronic states", "method": {"name": "r²SCAN+rVV10, with Löwdin's projections of the states", "program": "our DFT code", "known_error": "In our tests on 61 crystals, our DFT code and VASP agreed within 0.05 eV on a centre and 1 point on a share nine times in ten, but another choice of orbitals often changes a share by 10 to 60% of itself, and typically moves a centre by 0.1 eV, or by 0.3 for an early metal's d and 0.7 for a metal's p."}, "notes": ["Our DFT code projects the states on free atoms' orbitals, made orthogonal by Löwdin's method, and our own script averages over energy, so counts and shares are approximate.", "A shell's centre is the mean energy of the middle 80% of its filled states, over all its element's atoms, and its marks are the means around their 10% and 90% points. Its count includes its share of the bonds, so a formally empty shell has one too.", "Energies are from the valence-band top, and states are counted down to −17 eV. A shell may have gaps between its marks, so its centre is a mean and needn't be a level. Weight in a distant band can pull a mark far out, and the centre too.", "The shares of the highest filled and the lowest empty state are means over any states that are degenerate with them. Those within 0.3 eV can differ, since a flatter band nearby can outweigh that state.", "The empty d shell of Ca is projected on for the shares, and not for the counts.", "The d shell of Ca is wide enough to take in part of the neighbours' states, so its weight in the filled states can be too high.", "These states are calculated without spin–orbit coupling, which would split Rb 4p.", "The remaining notes are on the crystal's structure and ground state.", "The gap of a halide in r²SCAN+rVV10 is typically 25 to 35% too narrow, by our tests."], "caution": "Some of these results are doubtful; see the notes after them.", "values": {"filled_shells": {"Rb 4p": {"electrons_per_atom": 6.0, "centre_eV": -8.3, "lower_mark_eV": -8.4, "upper_mark_eV": -8.2}, "Cl 3p": {"electrons_per_atom": 5.8, "centre_eV": -0.67, "lower_mark_eV": -1.3, "upper_mark_eV": -0.1}}, "shares_within_0.3_eV_of_the_valence_band_top_percent": {"Cl 3p": 98, "the rest": 1}, "shares_within_0.3_eV_of_the_conduction_band_bottom_percent": {"Cl 3p": 2, "Ca 3d": 1, "the rest": 97}, "shares_of_the_highest_filled_state_percent": {"Cl 3p": 99, "the rest": 1}, "shares_of_the_lowest_empty_state_percent": {"Ca 3d": 1, "the rest": 99}}, "structure": {"cell": {"a": 12.448, "c": 15.629}, "sites": [["Rb", "6a", 0, 0, 0.25], ["Rb", "18e", 0.3725, 0, 0.25], ["Ca", "6b", 0, 0, 0], ["Cl", "36f", 0.0284, 0.1908, 0.3987]], "relaxed_in": "r²SCAN+rVV10", "starting_structure": "a calculated one from the Alexandria database"}, "ground_state": {"method": "r²SCAN+rVV10", "program": "our DFT code", "energy_above_hull_meV_per_atom": 0, "magnetic_order": "none"}, "notes_on_the_results": {"notes": ["The highest energy at which Rb 4p holds most of the states is −8.14 eV, and the next band begins 6.35 eV above that.", "The rest of the states lies in shells that aren't named, such as most elements' outer s, or in no orbital, as between the atoms. At the conduction-band bottom it is so large that the named shells are a poor description. Most metals' empty p shells aren't projected on, so their neighbours' counts and shares take in part of that weight."]}, "run_times": {"this_property": ["Our DFT code, r²SCAN+rVV10 single point with density of states, 2 runs (22 atoms, 3×3×3 k-mesh, 7×7×7 k-mesh for the density of states): 26 to 29 s each on 16 vCPUs (AMD EPYC).", "Of these, the runs added for the analysis of the shells (methods run: r²SCAN+rVV10) used 7.7 vCPU-minutes.", "Of these, the runs added for the analysis of the band edges (methods run: r²SCAN+rVV10) used 6.9 vCPU-minutes.", "A calculation may also rest on runs that weren't added for it."]}}